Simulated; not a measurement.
{"formula": "Sr2SBr2", "space_group": "P-3m1", "property": "spin–orbit splittings at the band edges", "method": {"name": "r²SCAN with spin–orbit coupling", "program": "dft", "known_error": "In our tests on 11 semiconductors with no atom heavier than tellurium, r²SCAN's split-off energies were typically 5% under the measured ones (in Carrier and Wei, arXiv:cond-mat/0403409), while its gaps are usually too narrow, and its spin splittings have had only one test against measurement (Sakano et al., arXiv:1205.3005)."}, "notes": ["The bands, and so the gap, were made self-consistent with spin–orbit coupling, with no atom moved.", "The crystal has an inversion, which with time reversal keeps every level twofold, so no band's spins are split.", "The remaining notes are on the crystal's structure and ground state.", "The gap in r²SCAN+rVV10 is typically 20 to 30% too narrow, by our tests."], "structure": {"cell": {"a": 4.389, "c": 9.689}, "sites": [["Sr", "2d", "1/3", "2/3", 0.1756], ["S", "1a", 0, 0, 0], ["Br", "2d", "1/3", "2/3", 0.6556]], "relaxed_in": "r²SCAN+rVV10", "starting_structure": "a calculated one from the Alexandria database"}, "values": {"r²SCAN_gap_without_the_coupling_eV": 3.95, "r²SCAN_gap_with_the_coupling_eV": 3.89, "valence_top_at": "Γ", "conduction_bottom_at": "M", "valence_split_off_energy_eV": 0.21, "valence_spin_splitting_meV": 0, "valence_spin_splitting_coefficient_α_eV_Å": 0, "conduction_spin_splitting_meV": 0, "conduction_spin_splitting_coefficient_α_eV_Å": 0}, "ground_state": {"method": "r²SCAN+rVV10", "program": "dft", "energy_above_hull_meV_per_atom": 49, "magnetic_order": "none"}, "notes_on_the_results": {"notes": ["Without the coupling, the valence edge at Γ has three levels within 134 meV. With it, the second pair of levels there lies 124 meV lower than the first, and the third 298 meV lower. That fits one threefold level which the crystal field has split, with a split-off energy of 213 meV, though the levels' orbitals weren't examined.", "Without the coupling, the conduction edge isn't a threefold level that lies clear of the other bands, so it gets no split-off energy.", "The remaining notes are on the crystal's structure and ground state.", "The crystal's relaxation began in space group C2/m with 5 atoms in the primitive cell, and ended within 0.03 Å of the higher symmetry of space group P-3m1."]}, "run_times": {"this_property": ["r²SCAN single point, 2 runs (5 atoms): 5 s (243 k-points) and 9 s (72 k-points) on 4 vCPUs.", "r²SCAN single point with band energies, 2 runs (5 atoms, 72 k-points): 7 s (bands at 126 k-points) and 8 s (bands at 17 k-points) on 4 vCPUs (Intel Xeon).", "r²SCAN+SOC single point with band energies (5 atoms, 72 k-points, with a search for the band edges over many further k-points): 9 s on 16 vCPUs (Intel Xeon).", "Together these used 4.3 vCPU-minutes."]}}